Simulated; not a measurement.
{"formula": "NaTlPb2Cl8", "space_group": "P2/m", "property": "spin–orbit splittings at the band edges", "method": {"name": "r²SCAN with spin–orbit coupling", "program": "dft", "known_error": "In our tests on 11 semiconductors with no atom heavier than tellurium, r²SCAN's split-off energies were typically 5% under the measured ones (in Carrier and Wei, arXiv:cond-mat/0403409), while its gaps are usually too narrow, and its spin splittings have had only one test against measurement (Sakano et al., arXiv:1205.3005)."}, "notes": ["The bands, and so the gap, were made self-consistent with spin–orbit coupling, with no atom moved.", "The crystal has an inversion, which with time reversal keeps every level twofold, so no band's spins are split.", "Coordinates of k are in the reciprocal axes of the conventional cell.", "The remaining notes are on the crystal's structure and ground state.", "The gap of a halide in r²SCAN+rVV10 is typically 25 to 35% too narrow, by our tests."], "values": {"r²SCAN_gap_without_the_coupling_eV": 1.7, "r²SCAN_gap_with_the_coupling_eV": 1.68, "valence_top_at": "zone-boundary point k = (0.5, 0, 0)", "conduction_bottom_at": "near k = (0.33, 0, 0.35)", "valence_spin_splitting_meV": 0, "valence_spin_splitting_coefficient_α_eV_Å": 0, "conduction_spin_splitting_meV": 0, "conduction_spin_splitting_coefficient_α_eV_Å": 0}, "structure": {"cell": {"a": 6.307, "b": 8.327, "c": 6.597, "beta": 90.32}, "sites": [["Na", "1a", 0, 0, 0], ["Tl", "1b", 0, 0.5, 0], ["Pb", "2l", 0.5, 0.2476, 0.5], ["Cl", "2m", 0.2537, 0, 0.6582], ["Cl", "2n", 0.2204, 0.5, 0.6658], ["Cl", "4o", 0.2375, 0.2677, 0.1386]], "relaxed_in": "r²SCAN+rVV10", "starting_structure": "a calculated one from the Alexandria database"}, "ground_state": {"method": "r²SCAN+rVV10", "program": "dft", "energy_above_hull_meV_per_atom": 50, "magnetic_order": "none"}, "notes_on_the_results": {"notes": ["Without the coupling, neither edge is a threefold level that lies clear of the other bands, so no split-off energy is given."]}, "run_times": {"this_property": ["r²SCAN single point, 2 runs (12 atoms): 13 s (36 k-points) and 24 s (108 k-points) on 4 vCPUs (Intel Xeon).", "r²SCAN single point with band energies (12 atoms, 36 k-points, bands at 90 k-points): 21 s on 16 vCPUs (Intel Xeon).", "r²SCAN single point with band energies, 2 runs (12 atoms, 36 k-points): 20 s (bands at 10 k-points) and 33 s (bands at 42 k-points) on 4 vCPUs (Intel Xeon).", "r²SCAN+SOC single point with band energies (12 atoms, 36 k-points, with a search for the band edges over many further k-points): 22 s on 16 vCPUs (Intel Xeon).", "Together these used 17 vCPU-minutes."]}}